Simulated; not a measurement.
{"formula": "Fr2LiMoI6", "space_group": "Fm-3m", "property": "magnetic ground state among collinear orders", "method": {"name": "r²SCAN+U+rVV10 (U = 2.7 eV on Mo)", "program": "dft", "known_error": "On oxides and halides with a U in our tests, it told rightly whether a magnet has a net moment or is an antiferromagnet in 158 of 184, missed measured ordered moments by 0.3 μB on average, and gave an order to 10 of 11 that really have none."}, "notes": ["The moments are spins alone, and a site's is that within a sphere whose radius is about 0.4 of its atom's shortest bond. That holds only a third to three quarters of a 4d or 5d ion's spin.", "The values with spin–orbit coupling rest on a further run, with no atom moved and the spins started along c. All the others leave it out.", "Nearly all the compounds of Fr from which the hull is built are copies of like elements' compounds, so a missing competing phase is likelier than usual."], "caution": "Some of these results are doubtful; see the notes after them.", "structure": {"cell": {"a": 11.637}, "sites": [["Fr", "8c", 0.25, 0.25, 0.25], ["Li", "4a", 0, 0, 0], ["Mo", "4b", 0.5, 0.5, 0.5], ["I", "24e", 0.256, 0, 0]], "relaxed_in": "r²SCAN+U+rVV10 (U = 2.7 eV on Mo)", "starting_structure": "a guess, made by putting other elements into another crystal's structure, with its cell estimated from like compounds, by learned potentials and a fit to DFT's volumes"}, "values": {"magnetic_order": "antiferromagnetic", "kind_of_order_is_decided_in_this_method": true, "net_moment_μB_per_formula_unit": 0.0, "site_moments_μB": {"Mo": [2.55, -2.55]}, "with_spin_orbit": {"sizes_of_spin_moments_μB": {"Mo": 2.55}}, "without_it_on_the_same_k_points": {"sizes_of_spin_moments_μB": {"Mo": 2.55}}, "list_of_orders": [{"order": "the ground state's order (spins opposed in 2/3 of the Mo–Mo pairs at 8.23 Å)", "energy_meV_per_magnetic_atom": -5.0}, {"order": "spins opposed in half of the Mo–Mo pairs at 8.23 Å", "energy_meV_per_magnetic_atom": -3.8}, {"order": "parallel spins", "energy_meV_per_magnetic_atom": 0}, {"order": "no moments", "energy_meV_per_magnetic_atom": 3198}]}, "ground_state": {"method": "r²SCAN+U+rVV10", "program": "dft", "energy_above_hull_meV_per_atom": 22}, "notes_on_the_results": {"notes": ["By their coarse meshes of k-points, the list's energies can be several meV off.", "Spins are opposed in 2/3 of the Mo–Mo pairs at 8.23 Å and in none at 11.64 Å. The spins form alternating (100) layers, 5.8 Å apart. With its spins parallel, the net moment is 3.00 μB per formula unit, which counts the spin outside the spheres too.", "This is the lowest state found from four collinear starts. The list's distances and energies, per Mo, are from rougher runs with fewer k-points, on the structure relaxed from parallel spins. With the full k-points, and relaxed only where that promised a gain, this state lies 5.0 meV per Mo below parallel spins. Relaxing this order promised next to no gain, so its structure is the one to which the parallel start relaxed. In the list, the state at +3198 is a metal.", "The ground state's band edges weren't searched for again with spin–orbit coupling, so its gap with that may be too wide.", "The gap in r²SCAN+U+rVV10 may be too narrow, but a U on Mo or W can also open a gap in a crystal that is really a metal."]}}